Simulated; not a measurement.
{"formula": "YHfSbO6", "space_group": "P-31c", "property": "lattice thermal conductivity", "of": {"temperature_K": 600}, "method": {"name": "the phonons' Boltzmann equation with three-phonon, four-phonon and isotope scattering, and wave-like tunnelling between branches, on forces from r²SCAN", "program": "The DFT code, phono3py 4.13 and FourPhonon 1.3, with our own scripts for the force constants", "known_error": "In our test of r²SCAN near 300 K on 44 crystals that are bonded in three dimensions, it lay typically 13% above single crystals' measured values and 50% above polycrystals', and one in ten was off by a factor of 2."}, "notes": ["The crystal is taken as perfectly ordered, and any mixing of its elements on one kind of site, as in a solid solution, would usually lower the conductivity, and greatly if their masses differ widely.", "The conductivity is a mean over directions, for the perfect lattice as it is at 0 K, whether or not that survives to this temperature.", "The force constants were fitted to the forces in 78 randomly displaced supercells, with Born charges found by perturbation theory with r²SCAN.", "The strongest bonds set the cubic forces' share, which says little of a loosely held atom.", "The carriers' medians are weighted by the heat that each mode carries, and that of the free path needn't be the product of the other two. These medians follow whichever modes still carry the heat, so more scattering can raise them.", "Branches are counted from the lowest at each wavevector.", "The phonons' mesh has 405 wavevectors, and a listed mode's share of the heat is that of all its equivalent wavevectors together. The modes nearest Γ also stand for the longer waves that the mesh misses, so their shares, and those of the lowest frequencies, depend on the mesh.", "Tunnelling between branches is in the conductivity, and is left out of the shares of the heat and of the medians.", "Wavevectors q are in the reciprocal axes of the conventional cell.", "The values leave out spin–orbit coupling.", "The remaining notes are on the crystal's structure and ground state.", "The gap in r²SCAN is typically 20 to 30% too narrow, by our tests."], "values": {"conductivity_W_per_m_K": 4.2, "conductivity_by_axis_W_per_m_K": {"a": 4.6, "b": 4.6, "c": 3.4}, "isotopically_pure_conductivity_W_per_m_K": 4.2, "conductivity_in_100_nm_grains_W_per_m_K": 3.1, "conductivity_by_axis_within_one_100_nm_grain_W_per_m_K": {"a": 3.3, "b": 3.3, "c": 2.6}, "frequency_below_which_heat_is_carried_in_100_nm_grains_cm-1": {"50%": 70, "90%": 257}, "percent_of_heat_by_the_lowest_three_branches_in_100_nm_grains": 56, "lattice_thermal_diffusivity_mm2_per_s": 1.4, "isochoric_heat_capacity_MJ_per_m3_K": 2.9, "heat_carriers": {"median_free_path_nm": 29, "median_speed_km_per_s": 2.9, "median_lifetime_ps": 7.5, "percent_of_heat_capacity_that_carries_half_the_heat": 0.57}, "frequency_below_which_heat_is_carried_cm-1": {"50%": 61, "90%": 187}, "percent_of_heat_by_frequency_cm-1": {"0 to 50": 33, "50 to 100": 43, "100 to 150": 10, "150 to 200": 5, "200 to 250": 2, "250 to 300": 2, "300 to 350": 1, "over 350": 4}, "percent_of_heat_by_branch": {"1": 27, "2": 17, "3": 22, "4": 3, "5": 7, "6": 5, "7 to 54": 19}, "modes_that_carry_the_most_heat": [{"branch": 3, "at": "q = (1/9, 0, 0)", "equivalent_wavevectors": 6, "frequency_cm-1": 53, "speed_km_per_s": 6.4, "lifetime_ps": 16, "percent_of_heat": 8.3}, {"branch": 1, "at": "q = (1/9, 0, 1/5)", "equivalent_wavevectors": 12, "frequency_cm-1": 30, "speed_km_per_s": 2.9, "lifetime_ps": 43, "percent_of_heat": 7.5}, {"branch": 3, "at": "q = (1/9, 0, 1/5)", "equivalent_wavevectors": 12, "frequency_cm-1": 64, "speed_km_per_s": 5.7, "lifetime_ps": 7.5, "percent_of_heat": 5.3}, {"branch": 1, "at": "q = (1/9, 0, 0)", "equivalent_wavevectors": 6, "frequency_cm-1": 25, "speed_km_per_s": 2.9, "lifetime_ps": 47, "percent_of_heat": 5.3}, {"branch": 2, "at": "q = (1/9, 0, 1/5)", "equivalent_wavevectors": 12, "frequency_cm-1": 35, "speed_km_per_s": 3.4, "lifetime_ps": 17, "percent_of_heat": 4.2}, {"branch": 2, "at": "q = (1/9, 0, 0)", "equivalent_wavevectors": 6, "frequency_cm-1": 30, "speed_km_per_s": 3.7, "lifetime_ps": 18, "percent_of_heat": 3.2}, {"branch": 3, "at": "q = (0, 0, 1/5)", "equivalent_wavevectors": 2, "frequency_cm-1": 34, "speed_km_per_s": 4.8, "lifetime_ps": 34, "percent_of_heat": 3.1}, {"branch": 5, "at": "q = (1/9, 1/9, 0)", "equivalent_wavevectors": 6, "frequency_cm-1": 90, "speed_km_per_s": 6.0, "lifetime_ps": 7.2, "percent_of_heat": 2.5}], "heat_capacity_weighted_anharmonic_linewidth_percent_of_frequency": 2.7, "cubic_forces_at_classical_thermal_displacements_percent_of_harmonic": 20, "four_phonon_percent_of_heat_carrying_phonons_scattering": 6, "tunnelling_percent_of_conductivity": 11}, "structure": {"cell": {"a": 5.339, "c": 9.635}, "sites": [["Y", "2b", 0, 0, 0], ["Hf", "2c", "1/3", "2/3", 0.25], ["Sb", "2d", "2/3", "1/3", 0.25], ["O", "12i", 0.0139, 0.3627, 0.6369]], "relaxed_in": "r²SCAN", "starting_structure": "a calculated one from the Alexandria database"}, "ground_state": {"method": "r²SCAN", "program": "dft", "energy_above_hull_meV_per_atom": 72, "magnetic_order": "none"}, "notes_on_the_results": {"notes": ["The conductivity would be 6% higher without four-phonon scattering, and unchanged in the relaxation-time approximation.", "Our own correction for the longest sound waves, which phono3py's mesh samples poorly, gives 15% of the conductivity.", "The grains' walls are taken to scatter every phonon. The conductivity in grains includes 0.44 W/(m K) of tunnelling, which was calculated again with the walls' scattering added to the modes' widths. The values by axis within one grain include tunnelling.", "Tunnelling isn't calculated again for the mean values without four-phonon scattering and with one isotope of each element, but is held at 0.44 W/(m K).", "By the fitted force constants, the lowest optical mode at Γ is 88 cm⁻¹, moving the atoms mostly along c, with 90% of its kinetic energy on Hf; and the lowest mode of the waves that double the cell, at M, is 44 cm⁻¹, with 58% of its kinetic energy on Hf and 28% on Y. A mode can be low because its atoms are heavy, so these shares needn't show which atom is held most loosely.", "A separate calculation of its harmonic spectrum, by frozen waves, found no imaginary mode at its own wavevectors."]}, "run_times": {"this_property": ["Drawing of randomly displaced supercells: 2 s on 4 vCPUs (Intel Xeon).", "r²SCAN single point, 76 runs: from 9 s (54 atoms, 2×2×2 k-mesh) to 24 s (90 atoms, 2×2×2 k-mesh) on 16 vCPUs (AMD EPYC), summing to 18 min.", "r²SCAN single point, 6 runs (54 atoms, 6 k-points): 19 to 32 s each on 4 vCPUs (AMD EPYC), summing to 2.5 min.", "r²SCAN DFPT permittivity and Born charges with their ground state (18 atoms, 48 k-points, further k-points of its own for the field's response): 12 s on 16 vCPUs (AMD EPYC).", "phono3py and FourPhonon, phonon Boltzmann transport with three-phonon scattering and randomly sampled four-phonon processes, after a fit of force constants to given forces (18 atoms, 405 three-phonon q-points): 4.3 min on 16 vCPUs (AMD EPYC).", "Together these used 6.2 vCPU-hours."]}}